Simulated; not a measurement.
{"material": "Hf0.5Zr0.5O2 with Sc on 6.25% of the cation sites and P on 6.25% of the cation sites, stress-free", "series": ["Hf0.5Zr0.5O2 with 2 Sc on cation sites and 2 X on cation sites, in a cell of 32 formula units, stress-free: the element X changes", "Hf0.5Zr0.5O2 with 2 X on cation sites and 2 P on cation sites, in a cell of 32 formula units, stress-free: the element X changes", "Hf0.5Zr0.5O2 with n Sc on cation sites and n P on cation sites, in a cell of 32 formula units, stress-free: the number n changes", "Fluorite oxides with 2 Sc on cation sites and 2 P on cation sites, in a cell of 32 formula units, stress-free: the host changes"], "method": "Plane-wave PAW DFT in our DFT code, with static nuclei, in a neutral periodic cell of 32 formula units, Hf14Zr14Sc2P2O64. Structures were searched with the learned potential PET-MAD, which also proposed the steps, and relaxed on r²SCAN+rVV10's forces at the k-point (¼, ¼, ¼). Values in r²SCAN, PBEsol and LDA are each relaxed again in that functional, on its own lattice, and HSE06's are single points on the r²SCAN+rVV10 structures. Energies, gaps and charges are taken on four k-points that include Γ, after a search for lower electronic states, which also tries spin in the main method, and in the others if the gap is narrow. A gap is between the last filled and the first empty level there, a defect's included. The smooth cutoff is centred at 570 eV, or 510 eV in HSE06. The cell's edges are free and its angles held, but for the monoclinic phase's own. The polar phase's long axis is a, its polar and spacer layers alternate along b, and its polar axis is c. Space groups are those of the pure oxides. Each phase was tested for a plateau by relaxing its atoms further, towards 0.001 eV/Å, and then its cell if they moved, and any fall of over 0.5 meV per formula unit was kept. The cations are in one fixed quasi-random arrangement. Coordinations are Hoppe's effective ones, with their weighted bond lengths. The search for the tetragonal phase leans against forms in which Hf and Zr lose their eighth bond, and of two searches for a sevenfold phase, one that keeps it whole is preferred to one that half collapses. Two cells' levels are lined up by the mean electrostatic potential at their O atoms. There is no vibrational, surface or interface energy.", "known_errors": ["The checks against measurements give mean differences, for r²SCAN+rVV10 unless another method is named. Our marks were set beforehand. A value's is in brackets, and changes between compositions or stresses have to be within 50% of their size, with 80% going the right way.", "The polar phase's lattice constants, against measured ones of HfO2 with Ce, Y or Zr and of ZrO2: 0.6% off on 16 values (mark 1%). This met our marks.", "The HSE06 gap, against a film of Hf0.5Zr0.5O2: 6% too high on 1 value (mark 10%). This met our marks.", "The tetragonal phase's energy over the monoclinic's at 0 K, against the heats of that change in hot HfO2 and ZrO2: 28% too high on 2 values (mark 30%); the change is 98% off. This missed our marks.", "Whether the dopants with which one lab found a high remanent polarisation (Y, La, Sr, Ba, Nd, Sm and Er) favour polar over monoclinic HfO2, at 6.25%, more than those with a low one (Al, Ga, In, Mg, Co and Ni): 42 of 42 pairs go the right way. This met our marks. The order within either group wasn't tested.", "Which way HfO2's phases move with more Y, Sr, Ba, Mg or Ce, against experiment: 5 of 6 go the right way. This met our marks. The wrong one is Mg's.", "Other dopants weren't checked, nor the effects of vacancies or strain.", "VASP's r²SCAN+rVV10 differs by 6% on 23 energies (of 36 meV per formula unit on average).", "In undoped crystals, on 33 energies (of 47 meV per formula unit on average), the differences from the RPA are 6% for r²SCAN+rVV10, 33% for r²SCAN, 13% for PBEsol, 35% for LDA and 50% for HSE06.", "A doped cell's stress-free phases are searched twice, the second time harder. So a lower form may remain.", "Another quasi-random arrangement of the dopants changed 84 energies between phases by 24% on average, and 28 meV per formula unit at most."], "doubts": ["Some of these results are doubtful; see the notes after them."], "energy_over_the_polar_phase_meV_per_formula_unit": {"monoclinic (P2₁/c)": {"r²SCAN+rVV10": -46.8, "PBEsol": -58.4, "LDA": -41.2, "HSE06": -83.4, "methods_agree_on_the_sign": "yes among these, but the polar phase isn't kept in r²SCAN"}, "antipolar orthorhombic (Pbca)": {"r²SCAN+rVV10": 11.7, "PBEsol": 18.2, "LDA": 20.7, "HSE06": 14.4, "methods_agree_on_the_sign": "yes among these, but the polar phase isn't kept in r²SCAN"}, "tetragonal (P4₂/nmc)": {"r²SCAN+rVV10": -89.4, "PBEsol": -80.4, "LDA": -85.0, "HSE06": -92.6, "methods_agree_on_the_sign": "yes among these, but the polar phase isn't kept in r²SCAN"}}, "lowest_of_these": {"r²SCAN+rVV10": "tetragonal", "PBEsol": "tetragonal", "LDA": "tetragonal", "HSE06": "tetragonal"}, "r²SCAN+rVV10_over_the_polar_phase_in_two_other_quasi_random_arrangements_searched_once_meV_per_formula_unit": ["no polar phase was found", {"monoclinic": -44.8, "antipolar": 26.9, "tetragonal": -91.7}], "changes": {"from": "Hf0.5Zr0.5O2, stress-free", "the monoclinic (P2₁/c) phase's energy over the polar phase's, in meV per formula unit": {"r²SCAN+rVV10": -7.9, "PBEsol": -2.0, "LDA": 3.0, "HSE06": -17.8, "methods_agree_on_the_sign": "no among these, but the polar phase isn't kept in r²SCAN"}, "the antipolar orthorhombic (Pbca) phase's energy over the polar phase's, in meV per formula unit": {"r²SCAN+rVV10": 28.5, "PBEsol": 32.2, "LDA": 36.6, "HSE06": 24.9, "methods_agree_on_the_sign": "yes among these, but the polar phase isn't kept in r²SCAN"}, "the tetragonal (P4₂/nmc) phase's energy over the polar phase's, in meV per formula unit": {"r²SCAN+rVV10": -143.3, "PBEsol": -130.9, "LDA": -124.2, "HSE06": -146.8, "methods_agree_on_the_sign": "yes among these, but the polar phase isn't kept in r²SCAN"}, "the polar phase's gap, in eV": {"r²SCAN+rVV10": -0.33, "PBEsol": -0.34, "LDA": -0.34, "HSE06": -0.32, "methods_agree_on_the_sign": "yes among these, but the polar phase isn't kept in r²SCAN"}, "the polar phase's last filled and first empty levels, in eV": {"HSE06": [0.13, -0.19]}}, "phases": {"polar orthorhombic (Pca2₁)": {"search": "PET-MAD relaxed 67 starts, of which 47 kept this phase, and r²SCAN+rVV10 refined 2.", "r²SCAN+rVV10": {"a_b_c_A": [5.251, 5.007, 5.073], "volume_per_cation_site_A3": 33.34, "by_element": {"Sc": {"coordination": 6.2, "bond_A": 2.128, "bader_charge_e": 2.13}, "Hf": {"coordination": 6.5, "bond_A": 2.121, "bader_charge_e": 2.73}, "Zr": {"coordination": 6.5, "bond_A": 2.137, "bader_charge_e": 2.69}, "P": {"coordination": 4.2, "bond_A": 1.609, "bader_charge_e": 3.77}, "O": {"coordination": 3.0, "bond_A": 2.055, "bader_charge_e": -1.37}}, "mean_anion_shifts_from_fluorite_A": {"tetragonal_along_a": 0.355, "polar_along_c": 0.244, "antipolar_along_c": 0.324}, "rms_shift_from_the_pure_phase_A": 0.24}, "PBEsol": {"a_b_c_A": [5.243, 5.003, 5.066]}, "LDA": {"a_b_c_A": [5.194, 4.964, 5.022]}, "gap_eV": {"r²SCAN+rVV10": 4.25, "PBEsol": 3.69, "LDA": 3.71, "HSE06": 5.4}}, "monoclinic (P2₁/c)": {"search": "PET-MAD relaxed 75 starts, of which 75 kept this phase, and r²SCAN+rVV10 refined 2.", "r²SCAN+rVV10": {"a_b_c_A": [5.339, 5.162, 5.129], "angles_deg": [90.0, 90.0, 99.0], "volume_per_cation_site_A3": 34.9, "by_element": {"Sc": {"coordination": 5.6, "bond_A": 2.096, "bader_charge_e": 2.12}, "Hf": {"coordination": 6.5, "bond_A": 2.116, "bader_charge_e": 2.72}, "Zr": {"coordination": 6.4, "bond_A": 2.132, "bader_charge_e": 2.68}, "P": {"coordination": 4.0, "bond_A": 1.554, "bader_charge_e": 3.86}, "O": {"coordination": 3.0, "bond_A": 2.049, "bader_charge_e": -1.37}}}, "r²SCAN": {"a_b_c_A": [5.356, 5.178, 5.138], "angles_deg": [90.0, 90.0, 99.1]}, "PBEsol": {"a_b_c_A": [5.327, 5.156, 5.132], "angles_deg": [90.0, 90.0, 99.3]}, "LDA": {"a_b_c_A": [5.276, 5.108, 5.096], "angles_deg": [90.0, 90.0, 99.4]}, "gap_eV": {"r²SCAN+rVV10": 4.24, "r²SCAN": 4.26, "PBEsol": 3.72, "LDA": 3.7, "HSE06": 5.37}, "last_filled_and_first_empty_levels'_shifts_from_the_polar_phase_eV": {"HSE06": [-0.01, -0.04]}}, "antipolar orthorhombic (Pbca)": {"search": "PET-MAD relaxed 51 starts, of which 51 kept this phase, and r²SCAN+rVV10 refined 2.", "r²SCAN+rVV10": {"a_b_c_A": [5.209, 5.035, 5.082], "volume_per_cation_site_A3": 33.32, "by_element": {"Sc": {"coordination": 5.9, "bond_A": 2.127, "bader_charge_e": 2.13}, "Hf": {"coordination": 6.6, "bond_A": 2.126, "bader_charge_e": 2.73}, "Zr": {"coordination": 6.5, "bond_A": 2.137, "bader_charge_e": 2.69}, "P": {"coordination": 4.0, "bond_A": 1.563, "bader_charge_e": 3.84}, "O": {"coordination": 3.1, "bond_A": 2.055, "bader_charge_e": -1.37}}}, "r²SCAN": {"a_b_c_A": [5.222, 5.051, 5.097]}, "PBEsol": {"a_b_c_A": [5.203, 5.029, 5.077]}, "LDA": {"a_b_c_A": [5.159, 4.984, 5.032]}, "gap_eV": {"r²SCAN+rVV10": 3.96, "r²SCAN": 3.98, "PBEsol": 3.46, "LDA": 3.42, "HSE06": 5.1}, "last_filled_and_first_empty_levels'_shifts_from_the_polar_phase_eV": {"HSE06": [0.18, -0.13]}}, "tetragonal (P4₂/nmc)": {"search": "PET-MAD relaxed 83 starts, of which 83 kept this phase, and r²SCAN+rVV10 refined 10.", "r²SCAN+rVV10": {"a_b_c_A": [5.18, 5.084, 5.059], "volume_per_cation_site_A3": 33.3, "by_element": {"Sc": {"coordination": 6.1, "bond_A": 2.141, "bader_charge_e": 2.14}, "Hf": {"coordination": 6.4, "bond_A": 2.121, "bader_charge_e": 2.73}, "Zr": {"coordination": 6.4, "bond_A": 2.137, "bader_charge_e": 2.7}, "P": {"coordination": 4.0, "bond_A": 1.56, "bader_charge_e": 3.87}, "O": {"coordination": 3.0, "bond_A": 2.057, "bader_charge_e": -1.38}}, "rms_shift_from_the_pure_phase_A": 0.33, "share_of_Hf_and_Zr_with_eight_bonds_of_those_that_vacancies_allow": 0.54}, "r²SCAN": {"a_b_c_A": [5.197, 5.101, 5.076]}, "PBEsol": {"a_b_c_A": [5.167, 5.084, 5.058]}, "LDA": {"a_b_c_A": [5.115, 5.039, 5.013]}, "gap_eV": {"r²SCAN+rVV10": 4.66, "r²SCAN": 4.65, "PBEsol": 4.14, "LDA": 4.16, "HSE06": 5.85}, "last_filled_and_first_empty_levels'_shifts_from_the_polar_phase_eV": {"HSE06": [-0.24, 0.2]}}, "non-polar orthorhombic (Pbcn)": {"search": "PET-MAD relaxed 51 starts, of which 45 kept this phase, and r²SCAN+rVV10 refined 2.", "not_found": "In r²SCAN+rVV10 it relaxed to a structure nearer to the tetragonal phase. It ended 0.33 Å rms from the pure tetragonal phase, with 0 atoms over 0.7 Å from its sites, and 11% of the way to the antipolar phase. That end lies at -89.9 meV per formula unit from the polar phase."}}, "r²SCAN+rVV10_structure_of_the_polar_phase": {"cell_A": [[10.501, 0.0, 0.0], [0.0, 10.014, 0.0], [0.0, 0.0, 10.146]], "fractional_positions": {"Sc": "0.0177 0.0143 0.0037; 0.5249 0.4987 0.5067", "Hf": "0.0197 0.0050 0.4992; 0.9892 0.2417 0.7466; 0.0055 0.5109 0.4987; 0.9810 0.7458 0.2475; 0.2729 0.2277 0.5057; 0.2553 0.7184 0.4758; 0.4962 0.2533 0.2645; 0.4850 0.2376 0.7488; 0.5203 0.5182 0.9816; 0.4832 0.7395 0.2319; 0.7412 0.0072 0.7589; 0.7746 0.2505 0.9976; 0.7626 0.2352 0.5019; 0.7701 0.7508 0.9945", "Zr": "0.9817 0.2383 0.2520; 0.0207 0.5232 0.9974; 0.9839 0.7462 0.7476; 0.2313 0.0119 0.2481; 0.2344 0.0059 0.7568; 0.2652 0.2488 0.9949; 0.2408 0.5134 0.7324; 0.2576 0.7425 0.0000; 0.5203 0.0286 0.0084; 0.5070 0.9883 0.4959; 0.7355 0.0092 0.2484; 0.7273 0.5117 0.2408; 0.7375 0.5100 0.7427; 0.7599 0.7375 0.4973", "P": "0.2276 0.4535 0.2808; 0.4699 0.7762 0.7930", "O": "0.1345 0.1611 0.1276; 0.1193 0.1457 0.3793; 0.1347 0.1426 0.6269; 0.1248 0.1540 0.8730; 0.0974 0.4386 0.2043; 0.1861 0.4024 0.4214; 0.0729 0.4102 0.6703; 0.1929 0.4249 0.9361; 0.1154 0.6759 0.1111; 0.0937 0.6478 0.3808; 0.1313 0.6505 0.6197; 0.1216 0.6457 0.8644; 0.0613 0.9242 0.1938; 0.1859 0.9069 0.4358; 0.0739 0.9104 0.6792; 0.1874 0.9189 0.9361; 0.3894 0.1306 0.1307; 0.3693 0.0946 0.3788; 0.3842 0.0933 0.6278; 0.3725 0.1077 0.8792; 0.3128 0.3540 0.2055; 0.4308 0.3317 0.4379; 0.3158 0.3292 0.6834; 0.4325 0.3502 0.9212; 0.3967 0.6255 0.0891; 0.3071 0.5807 0.3119; 0.3592 0.5782 0.5786; 0.3877 0.6326 0.8366; 0.3171 0.8488 0.1729; 0.4248 0.8165 0.4199; 0.3389 0.8256 0.7110; 0.4431 0.8497 0.9282; 0.6412 0.1539 0.1302; 0.6126 0.1322 0.3801; 0.6326 0.1202 0.6286; 0.6210 0.1573 0.8786; 0.5627 0.4119 0.1627; 0.6758 0.3857 0.4041; 0.5749 0.3970 0.6804; 0.6907 0.4250 0.9287; 0.6364 0.6501 0.1103; 0.5994 0.6332 0.3594; 0.6468 0.6219 0.6075; 0.6039 0.6756 0.8545; 0.5641 0.9137 0.1799; 0.6739 0.9019 0.4285; 0.5585 0.8705 0.7042; 0.6876 0.9253 0.9400; 0.8822 0.1108 0.1235; 0.8663 0.1080 0.3737; 0.8875 0.1035 0.6243; 0.8683 0.1164 0.8708; 0.8348 0.3520 0.1702; 0.9309 0.3396 0.4285; 0.8210 0.3410 0.6720; 0.9418 0.3482 0.9256; 0.8819 0.6089 0.1221; 0.8550 0.6035 0.3731; 0.8880 0.6075 0.6239; 0.8669 0.6125 0.8722; 0.8137 0.8410 0.1771; 0.9270 0.8452 0.4294; 0.8142 0.8419 0.6782; 0.9336 0.8488 0.9244"}}, "notes_on_the_results": {"doubts": ["In r²SCAN, the polar phase distorted past our own limits for counting it as that phase, or changed its variant. It ended 0.28 Å rms from the pure polar phase, with 5 atoms over 0.7 Å from its sites, and 16% of the way to the Pbcn phase.", "The cell that is listed as tetragonal is so only on average. It has distorted with the cell's own period, and only 54% of the Hf and Zr that could have eight bonds keep them. An undistorted tetragonal phase would lie higher."]}, "run_times": ["one phase's search with PET-MAD, and its r²SCAN+rVV10 relaxations in our DFT code, 20 runs (96 atoms): 144 to 792 s each on 8 vCPUs (AMD EPYC, AMD EPYC 9755, Intel Xeon).", "tighter r²SCAN+rVV10 relaxations of the phases in our DFT code, 11 runs (96 atoms): 62 to 214 s each on 8 vCPUs (AMD EPYC 9755).", "r²SCAN+rVV10 single points in our DFT code, with a search for lower electronic states and Bader charges (96 atoms): 1,521 s on 8 vCPUs (AMD EPYC 9755).", "the phases, bands and saddle relaxed again in r²SCAN, in our DFT code, with steps from PET-MAD (96 atoms): 280 s on 8 vCPUs (AMD EPYC 9755).", "tighter r²SCAN relaxations of the phases in our DFT code (96 atoms): 227 s on 8 vCPUs (AMD EPYC 9755).", "r²SCAN single points in our DFT code, with a search for lower electronic states (96 atoms): 315 s on 8 vCPUs (AMD EPYC 9755).", "the phases, bands and saddle relaxed again in PBEsol, in our DFT code, with steps from PET-MAD (96 atoms): 187 s on 8 vCPUs (AMD EPYC 9755).", "tighter PBEsol relaxations of the phases in our DFT code (96 atoms): 242 s on 8 vCPUs (AMD EPYC 9755).", "PBEsol single points in our DFT code, with a search for lower electronic states (96 atoms): 96 s on 8 vCPUs (AMD EPYC 9755).", "the phases, bands and saddle relaxed again in LDA, in our DFT code, with steps from PET-MAD (96 atoms): 230 s on 8 vCPUs (AMD EPYC 9755).", "tighter LDA relaxations of the phases in our DFT code (96 atoms): 203 s on 8 vCPUs (Intel Xeon 6975P-C).", "LDA single points in our DFT code, with a search for lower electronic states (96 atoms): 102 s on 8 vCPUs (AMD EPYC 9755).", "HSE06 single points in our DFT code, with a search for lower electronic states (96 atoms): 45 s on one H100.", "r²SCAN+rVV10 single points in our DFT code, with a search for lower electronic states (96 atoms): 301 s on 8 vCPUs (AMD EPYC 9755)."]}